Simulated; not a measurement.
{"material": "amorphous Al₆₆Si₃₄ oxide", "nominal_atomic_percent": {"Al": 24.72, "O": 62.55, "Si": 12.73}, "how_its_cells_were_made": "The learned potential PET-MAD-S 1.6 cooled 6 melts of about 98 atoms (starting temperature 3600 to 4100 K) at 80 to 91 K/ps, with its pressure corrected to DFT's, to 45% of their starting temperature, and then to 300 K in a few ps. VASP, in r²SCAN+rVV10 without spin, then relaxed each glass's atoms and volume at 0 K. Springs kept the hot anions from pairing. So fast a quench leaves more disorder than a real glass has, and the composition may really crystallise or unmix.", "cell": "Number 6 of 6. One cell's values scatter about the glass's.", "atoms_in_the_cell": {"Al": 24, "O": 60, "Si": 12}, "structure": {"method": "A learned potential's quench, last relaxed in r²SCAN+rVV10 by our DFT code.", "cubic_cell_side_angstrom": 10.425, "positions_angstrom": {"Al": [[2.03, 2.09, 10.16], [9.4, 8.36, 2.67], [0.96, 5.43, 9.69], [5.87, 8.09, 6.83], [1.65, 7.27, 1.18], [4.98, 10.2, 4.38], [10.05, 10.35, 5.82], [8.27, 3.21, 2.15], [2.8, 8.12, 6.17], [0.6, 4.05, 3.62], [3.35, 5.04, 4.21], [1.92, 0.9, 3.99], [9.01, 1.03, 0.66], [0.21, 5.32, 6.64], [4.61, 8.75, 0.72], [6.79, 8.32, 2.11], [1.79, 0.55, 7.24], [8.89, 1.13, 8.05], [4.87, 5.82, 7.83], [8.66, 6.41, 0.37], [7.42, 9.21, 9.63], [2.64, 9.4, 9.24], [3.35, 4.49, 10.41], [8.11, 6.42, 8.2]], "O": [[7.18, 5.35, 0.55], [1.5, 8.98, 0.26], [8.23, 1.37, 2.27], [0.01, 6.39, 0.42], [9.36, 8.91, 6.46], [6.86, 3.89, 2.85], [0.93, 5.97, 8.06], [5.53, 7.17, 1.28], [0.41, 1.15, 0.38], [2.33, 9.23, 7.47], [8.73, 5.11, 9.2], [6.4, 9.32, 8.16], [9.66, 9.66, 1.38], [6.45, 6.58, 7.76], [5.36, 8.82, 3.15], [9.52, 7.52, 4.32], [3.52, 8.87, 4.67], [3.97, 10.35, 1.04], [1.61, 3.8, 9.96], [1.8, 5.42, 3.28], [4.83, 4.14, 7.39], [4.28, 3.68, 3.71], [6.46, 9.31, 0.65], [3.2, 7.95, 2.01], [1.55, 7.22, 5.35], [9.02, 6.35, 6.69], [0.51, 3.59, 6.68], [4.0, 8.45, 9.58], [2.66, 1.95, 6.64], [8.25, 7.32, 1.84], [5.29, 2.08, 1.84], [8.25, 7.65, 9.48], [4.73, 5.61, 9.62], [6.41, 0.78, 4.14], [9.17, 0.68, 4.55], [5.26, 1.44, 7.91], [4.29, 6.46, 3.99], [6.51, 3.39, 9.19], [7.92, 9.32, 3.17], [10.41, 5.28, 4.8], [2.42, 6.0, 0.22], [1.34, 0.04, 5.4], [1.35, 0.02, 2.62], [10.42, 0.68, 7.39], [1.48, 2.66, 4.36], [7.09, 7.85, 5.58], [3.7, 0.84, 3.56], [8.4, 0.28, 9.58], [2.69, 2.17, 1.4], [3.91, 2.98, 9.59], [4.72, 4.6, 1.35], [4.24, 7.23, 6.86], [9.81, 3.77, 2.53], [2.27, 0.72, 9.04], [8.93, 2.79, 8.33], [5.31, 9.86, 6.13], [7.63, 0.8, 6.91], [8.48, 2.84, 0.4], [0.65, 7.57, 2.67], [2.68, 4.58, 5.74]], "Si": [[6.17, 0.3, 7.25], [8.1, 3.58, 9.4], [0.7, 6.65, 4.1], [5.1, 2.98, 8.47], [3.99, 7.9, 3.42], [0.78, 10.16, 1.17], [7.89, 0.47, 3.63], [8.67, 7.68, 5.72], [3.91, 1.24, 1.91], [5.65, 5.74, 0.55], [5.34, 3.53, 2.55], [1.9, 3.19, 5.99]]}}, "density": {"method": "The volume that VASP's r²SCAN+rVV10 gave after the learned potential's quench.", "known_error": "It was 4% from the measured density (root mean square) in 45 oxide glasses and dense films.", "g_per_cm3": 2.85}, "thermal_conductivity": {"method": "Calculated by the harmonic theory of Allen and Feldman, in r²SCAN+rVV10 without spin, by our plane-wave PAW DFT code. That relaxed the cell's atoms again at its volume, to 0.003 eV/Å, and found its force constants by perturbation theory, at 500 eV and Γ. They were interpolated to 4×4×4 wavevectors, with the long-ranged forces of the Born charges. A mode's diffusivity sums its couplings to the others by the heat flux, and we gave that sum's delta function a Gaussian's standard deviation of 1.6 meV, which is four spacings of the lower half of the modes. The modes have Bose–Einstein statistics, and the structure is frozen at every temperature. Anharmonicity, the long free paths of sound waves, any electrons' heat and a film's interfaces are left out.", "known_error": "It usually reads low, and it failed its check on films. For about 55 bulk oxide glasses at room temperature, it gave a median 0.8 of the measured value, and 0.65 to 1.1 for eight in ten. About a quarter of those were measured as diffusivities, which we multiplied by our own heat capacities. For 19 oxide and nitride films the median was 0.8 too, but that range was 0.5 to 1.6, and it predicted the changes between one laboratory's films no better than assuming none. In–Zn and In–Ga–Zn oxides read 0.45 to 0.75, and no oxide of Hf or Zr could be checked. Other temperatures are nearly unchecked, and the cold values can be much lower still, as Si₃N₄'s was at 100 K.", "at_300_k_w_per_m_k": 1.13, "along_x_y_and_z_at_300_k_w_per_m_k": [1.1, 1.18, 1.1], "by_temperature_w_per_m_k": {"100 K": 0.456, "150 K": 0.7, "200 K": 0.886, "250 K": 1.02, "300 K": 1.13, "400 K": 1.26, "500 K": 1.34, "600 K": 1.4}}, "dielectric_response": {"method": "Perturbation theory in r²SCAN+rVV10 by our DFT code, on a shifted 2×2×2 mesh, with the ions' part from the harmonic modes at Γ. One soft mode can dominate that part in a cell.", "known_error": "These weren't themselves checked against measurements. In 356 oxide cells both constants were a median 2% above those of a method in VASP, whose static constant erred by about 25% against measured oxides. That one was 1.6 to 1.8 times too high for five of nine films with much La or Zr, and only 0.4 to 0.6 of the four highest measured constants, those of Nb₂O₅, SrTa₂O₆, LaLuO₃ and a bismuth borate.", "electronic_dielectric_constant": 2.58, "static_dielectric_constant": 6.68, "mean_born_charges_e": {"Al": 2.77, "O": -1.73, "Si": 3.13}}, "run_times": ["r²SCAN+rVV10 relaxation, perturbation theory with a field and Allen–Feldman sums in our DFT code (96 atoms): 394 s on 16 vCPUs (AMD EPYC)."]}